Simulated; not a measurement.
{"material": "amorphous SiO₂/largely crystalline HfO₂ with an oxide layer of 75% Be and 25% Ga", "family": "dipole layers between amorphous silica and largely crystalline hafnia", "design": {"dopant": "Ga", "codopant": "Be", "share": 75}, "added_cations_1e14_per_cm2": {"Be": 5.44, "Ga": 1.81}, "method": "Learned potentials made this structure. NEP89 quenched the two films, and PET-MAD relaxed them, and then, with every mass set to 25 u, melted the middle of the stack at 5000 K, held it at 3200 K for 4.5 ps, cooled it to 1400 K in 9 ps and then to 100 K, and relaxed it. r²SCAN at 500 eV (PAW, Γ point, dipole correction) then relaxed it for up to 12 steps, towards 0.12 eV/Å. Atoms tagged 0 stayed where the potentials put them, and those tagged 2 moved as one body. The undoped stacks' and crystalline oxides' values were calculated beforehand in the DFT code, with the same PAW files. A threshold shift is the vacuum step of a blank, which is the same stack with a layer of HfO₂, less this stack's.", "check_against_measurements": "This method missed its check: for six elements, differences between mean shifts were 0.32 V off, where 0.25 was allowed and predicting no change gives 0.44. That supports a large change's direction, and not its size. The other quantities are unchecked. No measured shift was compared for Be. No measured shift was compared for Ga.", "limits": "There is no silicon channel, gate metal or fixed charge, and the layer was put at the interface by hand. The potentials have no explicit long-range electrostatics. PET-MAD's energies favour large dipoles more than r²SCAN's do, so it probably exaggerates differences between layers. The slab's free faces can set its gap. The melt's height is fixed by an assumed volume for each oxide, which the added thickness mostly repeats.", "note": "This is one small glass. Its step scatters from glass to glass by 0.6 to 1.2 V, depending on the layer, so only the mean of many is a prediction. A state's shares are as the DFT code divides it among the atoms, and another division would give other shares.", "zero_of_the_shifts": "The blank only adds HfO₂ to HfO₂, which should shift nothing, yet its vacuum step lies 0.26 ± 0.05 V from that of the stack with no layer, for an unknown cause. So the zero of these shifts is unsure by about that much, and those from the blank were mostly more negative than the measured ones.", "threshold_shift_of_all_cells_V": {"mean": 0.144, "standard_error": 0.078, "cells": 127, "mean_from_the_stack_with_no_layer": 0.412}, "r2SCAN": {"vacuum_step_hafnia_less_silica_eV": -2.107, "slab_gap_eV": 3.5, "highest_filled_state_shares": {"O": 0.93, "Si": 0.05, "Hf": 0.0, "Be": 0.02, "Ga": 0.0}, "lowest_empty_state_shares": {"O": 0.4, "Si": 0.0, "Hf": 0.6, "Be": 0.0, "Ga": 0.0}, "threshold_shift_V": 0.277, "largest_force_left_eV_per_angstrom": 0.115, "dopants": {"Be": {"effective_coordination_number": 3.1, "oxygen_bond_angstrom": 1.57, "share_of_its_oxygens_on_Si": 0.53, "share_of_its_oxygens_on_Hf": 0.47}, "Ga": {"effective_coordination_number": 3.88, "oxygen_bond_angstrom": 1.849, "share_of_its_oxygens_on_Si": 0.25, "share_of_its_oxygens_on_Hf": 0.62}}, "Si_O_Si_bridges": 41, "oxygens_on_one_Si": 13, "O_O_bonds": 0}, "structure_from_the_learned_potentials": {"cell_angstrom": [10.5, 10.5, 28.0], "elements": "O O Si O O Si O O O O Si Si O Si O O Si Si Si O Si O O O Si Si O O O O Si Si O O O O Si O O O O O Si O Si Si O Si O O O O Si O O O O O O O O Si O Si Si Si O O Si O O O O O Hf O O O O O O Hf Hf Hf Hf O Hf Hf O O O O O O O Hf O Hf O O O O O O Hf O Hf Hf O O Hf O Hf O O O O O Hf Hf Hf O O Hf O O O Hf O O O Hf Hf O O Hf O O O O Hf Hf O O Be O O O Ga O O Be Ga O Be Be O O O Be Be", "tags": "10011100110111100111001010010100011010000001010000110001011001111111010121122121211112211111222221211221122211222122111111112222111221221211222211111111111111111", "positions_angstrom": [[3.021, 6.733, 9.669], [4.109, 6.675, 7.455], [1.584, 4.051, 7.978], [8.84, 7.399, 13.129], [6.744, 4.044, 11.041], [2.575, 5.386, 10.474], [2.352, 7.379, 5.701], [8.678, 5.124, 7.595], [3.371, 1.676, 10.189], [8.887, 3.641, 9.711], [1.629, 8.667, 6.422], [8.823, 5.874, 13.533], [0.456, 2.799, 14.834], [2.34, 8.24, 9.501], [7.085, 0.456, 12.169], [1.655, 8.47, 8.048], [7.398, 9.168, 8.511], [2.622, 0.39, 15.525], [8.601, 0.808, 12.649], [2.05, 3.021, 11.974], [3.836, 0.393, 6.28], [2.869, 3.189, 7.51], [2.982, 9.377, 15.281], [0.127, 3.354, 7.814], [4.999, 7.56, 12.348], [7.943, 5.652, 6.231], [7.91, 9.407, 5.411], [0.829, 8.026, 13.282], [6.96, 10.434, 7.591], [1.32, 8.252, 10.744], [5.672, 6.67, 7.874], [6.789, 10.482, 5.97], [5.194, 10.15, 5.73], [3.384, 9.451, 9.723], [5.678, 8.861, 11.713], [5.534, 3.272, 6.636], [1.826, 7.553, 12.162], [0.074, 8.82, 5.934], [6.182, 8.06, 8.57], [6.534, 6.389, 6.543], [7.602, 4.289, 5.358], [2.514, 9.981, 6.028], [3.943, 3.288, 6.28], [5.554, 0.359, 10.017], [9.007, 8.393, 6.137], [6.504, 10.026, 11.03], [3.984, 0.674, 7.885], [2.973, 6.073, 6.449], [8.116, 2.613, 7.261], [3.692, 1.853, 5.526], [8.991, 4.857, 12.224], [3.402, 7.869, 12.41], [9.042, 3.619, 8.109], [3.614, 4.779, 5.626], [7.008, 1.477, 5.326], [5.391, 6.38, 11.261], [8.846, 6.849, 5.584], [1.884, 5.897, 11.831], [8.833, 2.254, 11.866], [8.65, 8.45, 7.735], [5.913, 5.393, 8.842], [4.055, 0.398, 9.465], [1.69, 4.415, 9.559], [8.377, 3.686, 11.259], [3.528, 2.706, 11.422], [5.636, 5.047, 10.441], [9.774, 5.526, 14.902], [4.01, 4.343, 10.657], [7.038, 2.917, 6.095], [7.718, 9.538, 10.03], [1.665, 5.462, 7.2], [4.623, 2.401, 12.512], [0.414, 6.024, 22.668], [8.209, 5.556, 16.863], [2.054, 4.2, 18.533], [8.054, 7.765, 20.659], [5.334, 0.769, 20.854], [0.323, 4.254, 17.276], [8.098, 2.513, 22.614], [4.009, 9.508, 18.758], [0.409, 2.524, 22.673], [7.13, 1.34, 15.613], [2.514, 7.682, 18.528], [10.205, 6.189, 16.884], [5.182, 6.024, 17.535], [0.407, 9.526, 22.674], [6.806, 4.264, 22.241], [7.768, 7.692, 18.539], [9.331, 9.568, 19.015], [3.535, 0.969, 16.831], [6.466, 1.591, 17.719], [6.796, 9.544, 18.781], [8.054, 4.262, 20.656], [8.098, 9.51, 22.62], [5.333, 4.269, 20.851], [1.556, 7.775, 22.245], [0.084, 0.772, 20.857], [2.532, 0.727, 18.598], [2.804, 7.78, 20.658], [3.349, 4.22, 16.989], [9.059, 0.612, 16.89], [8.054, 0.761, 20.661], [5.333, 7.772, 20.853], [8.925, 2.564, 18.975], [4.826, 2.649, 17.22], [0.082, 7.774, 20.858], [4.218, 2.52, 21.14], [6.805, 7.765, 22.244], [1.252, 2.256, 18.335], [8.38, 3.153, 16.23], [1.554, 0.774, 22.248], [8.103, 6.009, 22.614], [9.469, 2.519, 21.143], [6.0, 4.103, 17.85], [5.657, 2.518, 22.668], [2.85, 9.526, 22.619], [5.129, 5.378, 15.609], [3.812, 2.44, 19.01], [7.91, 4.407, 18.501], [10.406, 9.498, 17.241], [10.296, 2.41, 16.562], [9.585, 10.062, 12.546], [3.548, 7.343, 16.858], [7.979, 0.691, 18.648], [2.805, 4.272, 20.655], [2.855, 6.024, 22.609], [2.852, 2.527, 22.617], [9.471, 6.018, 21.142], [1.303, 6.101, 18.485], [6.676, 6.066, 19.038], [3.835, 6.056, 19.06], [9.467, 9.521, 21.146], [6.803, 0.764, 22.246], [5.423, 2.399, 15.253], [5.661, 6.018, 22.665], [4.222, 6.021, 21.137], [9.256, 6.045, 18.992], [0.083, 4.269, 20.857], [3.351, 3.873, 14.309], [1.416, 9.51, 18.62], [1.559, 4.272, 22.243], [4.217, 9.522, 21.144], [5.656, 9.517, 22.672], [2.804, 0.778, 20.662], [6.052, 5.945, 14.493], [1.114, 0.483, 16.277], [2.907, 1.399, 14.321], [9.119, 7.982, 16.988], [1.855, 2.938, 13.765], [6.17, 7.706, 17.204], [1.118, 7.874, 16.577], [4.323, 2.529, 14.034], [5.447, 9.413, 17.445], [5.542, 7.117, 13.751], [3.81, 4.649, 15.472], [8.291, 4.667, 15.556], [7.451, 5.264, 14.3], [8.418, 1.193, 14.209], [6.156, 10.198, 15.974], [9.866, 8.57, 12.945], [2.565, 8.093, 15.894]]}, "structure_after_r2SCAN": {"cell_angstrom": [10.5, 10.5, 28.0], "elements": "O O Si O O Si O O O O Si Si O Si O O Si Si Si O Si O O O Si Si O O O O Si Si O O O O Si O O O O O Si O Si Si O Si O O O O Si O O O O O O O O Si O Si Si Si O O Si O O O O O Hf O O O O O O Hf Hf Hf Hf O Hf Hf O O O O O O O Hf O Hf O O O O O O Hf O Hf Hf O O Hf O Hf O O O O O Hf Hf Hf O O Hf O O O Hf O O O Hf Hf O O Hf O O O O Hf Hf O O Be O O O Ga O O Be Ga O Be Be O O O Be Be", "tags": "10011100110111100111001010010100011010000001010000110001011001111111010121122121211112211111222221211221122211222122111111112222111221221211222211111111111111111", "positions_angstrom": [[3.013, 6.777, 9.681], [4.109, 6.675, 7.455], [1.584, 4.051, 7.978], [8.783, 7.473, 12.92], [6.695, 4.043, 11.024], [2.541, 5.426, 10.455], [2.352, 7.379, 5.701], [8.678, 5.124, 7.595], [3.311, 1.709, 10.163], [8.862, 3.643, 9.706], [1.629, 8.667, 6.422], [8.708, 5.978, 13.415], [0.29, 3.107, 14.693], [2.333, 8.284, 9.502], [7.05, 0.397, 12.212], [1.655, 8.47, 8.048], [7.398, 9.168, 8.511], [2.397, 0.66, 15.444], [8.548, 0.842, 12.673], [1.975, 3.135, 11.864], [3.836, 0.393, 6.28], [2.869, 3.189, 7.51], [2.742, 9.646, 15.208], [0.127, 3.354, 7.814], [4.965, 7.638, 12.297], [7.943, 5.652, 6.231], [7.91, 9.407, 5.411], [0.789, 8.049, 13.272], [6.96, 10.434, 7.591], [1.293, 8.299, 10.736], [5.672, 6.67, 7.874], [6.789, 10.482, 5.97], [5.194, 10.15, 5.73], [3.375, 9.49, 9.74], [5.564, 8.895, 11.528], [5.534, 3.272, 6.636], [1.787, 7.582, 12.142], [0.074, 8.82, 5.934], [6.182, 8.06, 8.57], [6.534, 6.389, 6.543], [7.602, 4.289, 5.358], [2.514, 9.981, 6.028], [3.943, 3.288, 6.28], [5.541, 0.481, 10.02], [9.007, 8.393, 6.137], [6.467, 10.076, 10.99], [3.984, 0.674, 7.885], [2.973, 6.073, 6.449], [8.116, 2.613, 7.261], [3.692, 1.853, 5.526], [8.928, 4.872, 12.199], [3.359, 7.875, 12.416], [9.042, 3.619, 8.109], [3.614, 4.779, 5.626], [7.008, 1.477, 5.326], [5.363, 6.367, 11.316], [8.846, 6.849, 5.584], [1.823, 5.932, 11.808], [8.747, 2.256, 11.84], [8.65, 8.45, 7.735], [5.913, 5.393, 8.842], [4.037, 0.438, 9.464], [1.662, 4.455, 9.545], [8.32, 3.693, 11.234], [3.458, 2.776, 11.359], [5.601, 5.067, 10.437], [9.598, 5.74, 14.84], [3.972, 4.385, 10.608], [7.038, 2.917, 6.095], [7.699, 9.58, 10.026], [1.665, 5.462, 7.2], [4.532, 2.519, 12.482], [0.1, 6.337, 22.579], [7.969, 5.794, 16.752], [1.812, 4.501, 18.403], [7.741, 8.078, 20.57], [5.02, 1.083, 20.765], [0.095, 4.534, 17.158], [7.785, 2.826, 22.525], [3.735, 9.793, 18.669], [0.095, 2.837, 22.584], [6.932, 1.584, 15.498], [2.238, 7.977, 18.42], [9.951, 6.464, 16.788], [4.911, 6.314, 17.434], [0.093, 9.84, 22.586], [6.493, 4.578, 22.152], [7.485, 8.013, 18.454], [9.052, 9.863, 18.93], [3.304, 1.244, 16.75], [6.243, 1.891, 17.591], [6.523, 9.872, 18.688], [7.741, 4.575, 20.567], [7.785, 9.823, 22.531], [5.02, 4.583, 20.762], [1.243, 8.088, 22.156], [-0.23, 1.085, 20.768], [2.267, 1.028, 18.499], [2.491, 8.094, 20.57], [3.122, 4.529, 16.864], [8.831, 0.912, 16.828], [7.741, 1.074, 20.572], [5.02, 8.086, 20.764], [8.641, 2.88, 18.91], [4.602, 2.934, 17.115], [-0.232, 8.087, 20.77], [3.905, 2.833, 21.051], [6.491, 8.078, 22.155], [1.001, 2.55, 18.212], [8.176, 3.387, 16.077], [1.241, 1.088, 22.16], [7.79, 6.322, 22.525], [9.156, 2.832, 21.054], [5.738, 4.393, 17.79], [5.344, 2.831, 22.579], [2.536, 9.839, 22.53], [4.962, 5.636, 15.514], [3.546, 2.745, 18.908], [7.632, 4.715, 18.428], [10.137, 9.784, 17.149], [10.094, 2.693, 16.396], [9.582, 10.133, 12.607], [3.26, 7.586, 16.746], [7.73, 1.006, 18.555], [2.492, 4.586, 20.566], [2.541, 6.338, 22.52], [2.538, 2.841, 22.528], [9.158, 6.332, 21.053], [1.028, 6.391, 18.388], [6.4, 6.378, 18.934], [3.554, 6.362, 18.968], [9.154, 9.834, 21.057], [6.49, 1.078, 22.157], [5.231, 2.668, 15.174], [5.348, 6.331, 22.576], [3.908, 6.334, 21.048], [8.964, 6.352, 18.906], [-0.23, 4.582, 20.768], [3.205, 4.132, 14.183], [1.144, 9.812, 18.524], [1.246, 4.585, 22.154], [3.904, 9.835, 21.055], [5.343, 9.831, 22.583], [2.491, 1.092, 20.573], [5.956, 6.165, 14.437], [0.881, 0.767, 16.177], [2.714, 1.663, 14.249], [8.856, 8.262, 16.918], [1.709, 3.195, 13.642], [5.886, 8.015, 17.129], [0.848, 8.165, 16.477], [4.158, 2.769, 13.962], [5.182, 9.732, 17.357], [5.584, 7.394, 13.714], [3.63, 4.932, 15.347], [8.099, 4.886, 15.466], [7.308, 5.423, 14.175], [8.337, 1.307, 14.207], [5.928, 10.474, 15.882], [9.842, 8.619, 12.88], [2.287, 8.353, 15.774]]}, "run_times": ["melt and quench of 2 cells with the learned potential PET-MAD, 64 runs (161 atoms): 1,880 to 5,848 s each on 4 vCPUs (AMD EPYC, Intel Xeon).", "r²SCAN relaxation, 127 runs (161 atoms): 128 to 845 s each on 16 vCPUs (AMD EPYC, Intel Xeon).", "HSE06 single point, 4 runs (161 atoms): 317 to 617 s each on 16 vCPUs (AMD EPYC)."]}